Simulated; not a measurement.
{"formula": "AuAlTe", "space_group": "C2/m", "property": "phonon spectrum", "method": {"name": "harmonic phonons by finite displacements in r²SCAN+rVV10", "program": "The DFT code for the forces and phonopy 4.13 for the interpolation, with our own scripts for the force constants and sums", "known_error": "In our tests on crystals that r²SCAN makes metals without moments, the entropy at 298 K was typically 2% from the measured one and at worst 13% too low (13 crystals), the highest optical frequency at Γ, without any longitudinal shift, typically 4% and at worst 14% (14), and the zone's boundary wasn't tested."}, "notes": ["The force constants are from frozen waves at 6 distinct wavevectors, on a superlattice that is at least 8 Å across.", "The electrons are smeared by 0.15 eV, which weakens any anomaly that comes from the Fermi surface.", "The sums over the modes are given whether or not the crystal survives to each temperature, and leave out anharmonicity, thermal expansion and the electrons' part.", "The k-points can move a metal's low modes far: in our tests a denser mesh raised one by half in one metal, and made a large imaginary one real in another.", "An instability that the Fermi surface causes between the calculated wavevectors could be missed, as could a weak one to a uniform strain.", "The Debye temperature is that of a Debye spectrum with the same mean frequency, and can lie far from the usual one, which rests on the sound waves.", "The dispersion's lines are in the reciprocal axes of the conventional cell, and run from Γ up to the wave that doubles the primitive cell. A point with * is interpolated, which is least sure for the lowest branches, and can make a real mode imaginary. On a superlattice under 10 Å across, a low mode with * can be off by half or more, as one was in our test of HfVGe.", "Wavevectors q are in the reciprocal axes of the conventional cell.", "The values leave out spin–orbit coupling."], "caution": "Some of these results are doubtful; see the notes after them.", "values": {"has_imaginary_modes": false, "highest_frequency_cm-1": 380, "optical_frequencies_at_gamma_cm-1": [52, 67, 85, 102, 108, 112, 114, 129, 141, 250, 261, 272, 294, 338, 342], "frequencies_at_zone_boundary_cm-1": {"q = (0, 0, 1/2)": [28, 29, 41, 55, 64, 76, 106, 107, 111, 114, 136, 138, 249, 261, 277, 302, 338, 342], "q = (1, 0, 0)": [30, 34, 40, 59, 61, 86, 97, 99, 100, 120, 133, 137, 258, 271, 274, 311, 342, 345], "q = (1, 0, 1/2)": [35, 43, 43, 53, 64, 82, 86, 108, 113, 114, 134, 140, 259, 270, 274, 311, 342, 345], "q = (1/2, 1/2, 0)": [42, 59, 62, 63, 73, 84, 85, 101, 119, 128, 129, 130, 256, 258, 269, 278, 369, 374], "q = (1/2, 1/2, 1/2)": [49, 53, 60, 61, 76, 87, 91, 92, 117, 125, 131, 133, 255, 255, 268, 283, 371, 379]}, "dispersion_cm-1": {"(ζ, 0, 0)": {"ζ = 0": [0, 0, 0, 52, 67, 85, 102, 108, 112, 113, 129, 141, 250, 261, 272, 294, 338, 342], "ζ = 1/4*": [12, 21, 26, 52, 64, 82, 101, 107, 108, 114, 132, 140, 251, 260, 276, 295, 339, 342], "ζ = 1/2*": [23, 38, 46, 52, 54, 80, 99, 102, 105, 117, 134, 139, 256, 259, 280, 299, 340, 344], "ζ = 3/4*": [30, 39, 42, 55, 59, 85, 98, 98, 101, 119, 134, 137, 259, 264, 278, 307, 342, 345], "ζ = 1": [30, 34, 40, 59, 61, 86, 97, 99, 100, 120, 133, 137, 258, 271, 274, 311, 342, 345]}, "(0, ζ, 0)": {"ζ = 0": [0, 0, 0, 52, 67, 85, 102, 108, 112, 113, 129, 141, 250, 261, 272, 294, 338, 342], "ζ = 1/4*": [15, 49, 51, 58, 70, 77, 92, 105, 116, 126, 131, 134, 244, 264, 269, 283, 353, 360], "ζ = 1/2*": [40, 56, 59, 67, 70, 87, 91, 102, 117, 126, 129, 132, 255, 256, 272, 277, 368, 375], "ζ = 3/4*": [46, 51, 57, 58, 73, 79, 84, 100, 123, 123, 129, 130, 248, 270, 284, 290, 349, 366], "ζ = 1": [30, 34, 40, 59, 61, 86, 97, 99, 100, 120, 133, 137, 258, 271, 274, 311, 342, 345]}, "(0, 0, ζ)": {"ζ = 0": [0, 0, 0, 52, 67, 85, 102, 108, 112, 113, 129, 141, 250, 261, 272, 294, 338, 342], "ζ = 1/8*": [10, 11, 14, 52, 67, 84, 102, 108, 111, 114, 130, 140, 249, 261, 273, 295, 338, 342], "ζ = 1/4*": [19, 21, 27, 54, 66, 81, 104, 109, 110, 114, 132, 140, 249, 261, 275, 297, 338, 342], "ζ = 3/8*": [26, 27, 37, 54, 65, 78, 105, 108, 110, 114, 134, 139, 249, 261, 276, 300, 338, 342], "ζ = 1/2": [28, 29, 41, 55, 64, 76, 106, 107, 111, 114, 136, 138, 249, 261, 277, 302, 338, 342]}}, "density_of_states": {"bin_width_cm-1": 20, "percent_of_modes": [1, 5, 14, 11, 11, 10, 16, 0, 0, 0, 0, 0, 6, 9, 6, 1, 0, 6, 5]}, "mean_frequency_cm-1": 157, "mean_frequency_by_element_cm-1": {"Au": 86, "Al": 282, "Te": 104}, "debye_temperature_of_the_mean_frequency_K": 302, "widest_gap_cm-1": 101, "branch_groups": [{"branches": 12, "range_cm-1": [0, 141], "kinetic_energy_percent": {"Au": 48, "Te": 48}}, {"branches": 4, "range_cm-1": [242, 311], "kinetic_energy_percent": {"Al": 90}}, {"branches": 2, "range_cm-1": [338, 380], "kinetic_energy_percent": {"Al": 96}}], "zero_point_energy_meV_per_atom": 29.3, "vibrational_free_energy_meV_per_atom": {"50 K": 28, "100 K": 22, "200 K": -3, "298 K": -38, "600 K": -189, "1000 K": -448}, "vibrational_entropy_J_per_K_mol_atoms": {"50 K": 7.0, "100 K": 16.4, "200 K": 29.9, "298 K": 38.9, "600 K": 55.7, "1000 K": 68.4}, "isochoric_heat_capacity_J_per_K_mol_atoms": {"50 K": 10.3, "100 K": 16.7, "200 K": 21.8, "298 K": 23.3, "600 K": 24.5, "1000 K": 24.8}, "isochoric_specific_heat_at_298_K_J_per_g_K": 0.199, "mean_on_site_force_constant_N_per_m": {"Au": 119, "Al": 136, "Te": 99}, "rms_displacement_along_one_axis_at_298_K_Å": {"Au": 0.115, "Al": 0.115, "Te": 0.113}, "rms_displacement_along_one_axis_at_0_K_Å": {"Au": 0.037, "Al": 0.053, "Te": 0.04}, "rms_displacement_by_axis_at_298_K_Å": {"Au": {"a": 0.097, "b": 0.1, "c": 0.147}, "Al": {"a": 0.093, "b": 0.095, "c": 0.145}, "Te": {"a": 0.109, "b": 0.101, "c": 0.133}}}, "structure": {"cell": {"a": 11.19, "b": 4.342, "c": 6.72, "beta": 116.63}, "sites": [["Au", "4i", 0.071, 0, 0.3308], ["Al", "4i", 0.3225, 0, 0.4783], ["Te", "4i", 0.3934, 0, 0.15]], "relaxed_in": "r²SCAN+rVV10", "starting_structure": "a calculated one from the Alexandria database"}, "ground_state": {"method": "r²SCAN+rVV10", "program": "dft", "energy_above_hull_meV_per_atom": 59, "magnetic_order": "none"}, "notes_on_the_results": {"notes": ["The zone's boundary is listed only where a wave doubles the cell. The softest mode there has 63% of its kinetic energy on Au and 28% on Te, and moves the atoms mostly along b.", "The displacements are rough, since they rest on long waves that slide layers, chains or molecules past one another.", "It's calculated as a metal, without LO–TO splitting, so if the real crystal has a gap, the top of each band of modes may be too low."]}, "run_times": {"this_property": ["r²SCAN+rVV10 single point, 49 runs: from 10 s (6 atoms, 576 k-points) to 35 s (12 atoms, 288 k-points) on 16 vCPUs, summing to 20 min.", "phonopy, phonon spectrum and thermal properties from given force constants (6 atoms): 2 s on 4 vCPUs (AMD EPYC).", "phonopy, phonon density of states from given force constants (6 atoms): 2 s on 4 vCPUs (AMD EPYC).", "phonopy, phonon dispersion from given force constants (6 atoms): 2 s on 4 vCPUs (AMD EPYC).", "Together these used 5.4 vCPU-hours."]}}